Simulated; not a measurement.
{"material": "Fm-3m HfB₁₂(100) on P-3m1 Sb₂Te(0001)", "family": "joints between two conductors", "design": {"substrate": "Sb2Te", "film": "HfB12", "fit": 1}, "method": "One abrupt interface between two stoichiometric slabs in vacuum, at 0 K, with the film strained to the substrate. Each crystal was relaxed beforehand in r²SCAN+rVV10 in VASP. The learned potential PET-MAD ranked its faces and endings, and with D3 chose the arrangement, and but for a ferromagnet set the film's thinning and inner displacements and each slab's far face, which DFT holds as they are. r²SCAN+rVV10 in our DFT code (PAW, 480 eV, dipole correction) relaxed up to 6 Å on each side of the interface, and the same atoms of each slab alone, for up to three pairs of endings. The values are those of the pair with the highest work of separation less what its two cuts cost in the potential.", "check_against_measurements": {"summary": "The works were compared with published values for 30 pairs. The 6 pairs of solid elements, whose values rest on estimated surface energies, were 0.27 J/m² off (root mean square), but the 24 of a metal on a carbide, nitride or boride, mostly measured as liquid drops and then raised by 28% (the median by which the solid metals' calculated surface energies exceed their liquids' measured surface tensions), were 1.3 J/m² too high on average, and their differences hardly beat predicting none (1.15 against 1.26 J/m²). The work functions of 41 faces, nearly all of elements, were 0.31 eV off, and 0.11 eV too low on average. Works between other compounds, and the distance, are unchecked. About a fifth of the library was added after this comparison: most of its magnets, ordered alloys and semimetals, every crystal of over 24 atoms, and those with Pr, Nd or a noble gas.", "properties": {"work of separation": {"bar": "missed, with an error in a change of 1.18 J/m², against a bar of 0.45 and 1.44 for predicting no change", "least_change_taken_as_resolved": "1.45 J/m²"}, "contact potential": {"bar": "missed, with an error in a change of 0.41 eV, against a bar of 0.30 and 0.82 for predicting no change", "least_change_taken_as_resolved": "0.45 eV"}}}, "known_limit": "Where a line on other endings gives only their values, their warnings weren't printed. Such an ending may have a field, charge in its bands, next to no gap or rearranged atoms, as about half of those in a test of junctions did.", "warnings": ["Nothing tests whether the two crystals would react, or whether this interface could be grown. Other faces, endings or oxygen contents can give very different values."], "substrate": {"formula": "Sb2Te", "space_group": "P-3m1", "lattice_lengths_A": [4.316, 4.316, 17.768], "face": "(0001)", "cells_in_the_ending": 1, "outer_planes_before_relaxing": "Sb, Sb at 1.5 Å", "bare_work_function_eV": 4.35}, "film": {"formula": "HfB12", "space_group": "Fm-3m", "lattice_lengths_A": [7.364, 7.364, 7.364], "face": "(100)", "cells_in_the_ending": 1, "outer_planes_before_relaxing": "B₄, B₄ at 1.2 Å, HfB₄ at 2.4 Å", "bare_work_function_eV": 4.75}, "fit": "3 cells of HfB₁₂(100) on 5 of Sb₂Te(0001), with [001] along [1-100], in 80.7 Å² and 162 atoms; the film is strained by +1.5% and −2.3% in the plane and +0.3% along its normal", "values": {"work_of_separation_J_per_m2": 0.95, "shortest_distance_across_A": 2.21, "contact_potential_eV": 0.41}, "standard_errors": {}, "definitions": {"work_of_separation_J_per_m2": "The energy to part the interface into two relaxed slabs, with the film still strained.", "shortest_distance_across_A": "The shortest distance between an atom of the substrate and one of the film.", "contact_potential_eV": "The film's work function less the substrate's, on the bare faces that join."}, "search": ["the learned potential PET-MAD, with D3's dispersion, relaxed 32 placings of 4 pairs of endings, and has a work of separation of 1.13 J/m² for this one", "Sb₂Te ends, before relaxing and in one cell of its face, in Sb, Sb at 1.5 Å", "HfB₁₂ ends, before relaxing and in one cell of its face, in B₄, B₄ at 1.2 Å, HfB₄ at 2.4 Å"], "other_endings": ["in the same DFT with HfB₁₂ ending in HfB₄, B₄ at 1.3 Å, B₄ at 2.4 Å, which ranks 0.11 J/m² behind: contact potential −0.14 eV and work of separation 0.84 J/m²", "in the same DFT with Sb₂Te ending in Te, Sb at 1.7 Å and HfB₁₂ ending in HfB₄, B₄ at 1.3 Å, B₄ at 2.4 Å, which ranks 0.21 J/m² behind: contact potential −0.20 eV and work of separation 0.74 J/m²"], "bonding": "shortest distance across 2.21 Å (B–Sb, the film's atom first); contacts within 1.17 times their covalent radii and 0.7 Å of both atoms' shortest: B–Sb 11.2 per nm² at 2.21–2.58 Å", "structure": {"cell_A": [[0.0, 7.475, 0.0], [-10.789, -3.738, 0.0], [0.0, 0.0, 40.32]], "symbols": "Te Sb Te Sb Te Sb Sb Sb Sb Te Sb Te Sb Te Sb Sb Sb Sb Te Sb Te Sb Te Sb Sb Sb Sb Te Sb Te Sb Te Sb Sb Sb Sb Te Sb Te Sb Te Sb Sb Sb Sb Hf B B B B B B B B B B B B Hf B B B B B B B B B B B B Hf B B B B B B B B B B B B Hf B B B B B B B B B B B B Hf B B B B B B B B B B B B Hf B B B B B B B B B B B B Hf B B B B B B B B B B B B Hf B B B B B B B B B B B B Hf B B B B B B B B B B B B", "substrate_atoms": 45, "positions_from_the_learned_potential_A": [[-8.63, 2.49, 6.65], [-6.47, 1.25, 8.33], [-8.63, 0.0, 10.29], [-8.63, 2.49, 12.21], [-6.47, 1.25, 13.9], [-8.63, -0.0, 16.45], [-8.71, 2.45, 18.01], [-6.46, 1.33, 20.14], [-8.63, 0.03, 21.54], [-4.32, 2.49, 6.65], [-2.15, 1.25, 8.33], [-4.32, 0.0, 10.29], [-4.32, 2.49, 12.21], [-2.16, 1.25, 13.9], [-4.32, -0.0, 16.45], [-4.32, 2.49, 17.94], [-2.19, 1.33, 20.14], [-4.32, -0.06, 21.47], [-6.47, -1.24, 6.65], [-4.31, 4.99, 8.33], [-6.47, 3.74, 10.29], [-6.47, -1.25, 12.21], [-4.32, 4.98, 13.9], [-6.47, 3.74, 16.45], [-6.47, -1.25, 17.99], [-4.32, 4.85, 20.26], [-6.23, 3.56, 22.16], [-10.79, -1.24, 6.65], [-8.63, -2.49, 8.33], [-10.79, -3.74, 10.29], [0.0, 2.49, 12.21], [-8.63, -2.49, 13.9], [0.0, 0.0, 16.45], [-10.71, -1.29, 18.01], [-8.57, -2.48, 20.18], [-0.01, 0.03, 21.54], [-2.16, 6.23, 6.65], [-10.78, 1.25, 8.33], [-2.16, 3.74, 10.29], [-2.16, 6.23, 12.21], [0.0, 4.98, 13.9], [-2.16, 3.74, 16.45], [-2.17, 6.23, 17.99], [-0.07, 5.0, 20.18], [-2.42, 3.56, 22.16], [-0.73, 5.55, 33.13], [-2.87, 4.22, 33.4], [-1.6, 3.2, 33.67], [-2.2, 0.48, 33.39], [-10.66, -0.54, 33.67], [-0.73, 3.13, 32.17], [-0.73, 0.47, 32.51], [-9.15, 1.88, 32.42], [-3.1, 5.62, 32.42], [-0.73, 4.35, 31.01], [-0.73, 6.88, 31.16], [-10.26, 1.89, 31.1], [-1.99, 5.62, 31.1], [-0.73, 1.93, 29.82], [-10.25, 0.67, 29.82], [-1.93, -0.56, 29.85], [-2.0, 4.41, 29.82], [-10.33, 3.18, 29.85], [-0.73, 6.93, 28.57], [-0.73, 4.38, 28.57], [-1.95, 5.65, 28.58], [-10.3, 1.92, 28.58], [-0.73, 0.63, 27.39], [-0.72, 3.19, 27.39], [-3.12, 5.66, 27.36], [-9.14, 1.91, 27.35], [-0.74, 5.65, 26.4], [-3.13, 4.38, 26.09], [-1.89, 3.23, 26.09], [-9.09, 0.61, 26.1], [-10.32, -0.55, 26.09], [-0.72, 2.85, 24.66], [-0.73, 0.95, 24.66], [-9.36, 1.9, 24.93], [-2.92, 5.69, 24.94], [-0.8, 4.2, 23.67], [-0.69, 7.11, 23.62], [-10.73, 1.85, 23.95], [-1.57, 5.73, 23.94], [-7.92, -1.93, 33.13], [-10.06, -3.25, 33.4], [-8.79, 3.2, 33.67], [-9.39, 0.48, 33.39], [-7.06, 3.19, 33.67], [-7.92, 3.13, 32.17], [-7.93, 0.47, 32.51], [-5.56, -1.86, 32.42], [-10.29, -1.86, 32.42], [-7.93, 4.35, 31.01], [-7.93, -0.59, 31.16], [-6.67, -1.85, 31.1], [-9.18, -1.85, 31.1], [-7.93, 1.93, 29.82], [-6.66, 4.41, 29.82], [-9.12, -0.56, 29.85], [-9.2, -3.07, 29.82], [-6.73, -0.56, 29.85], [-7.93, -0.55, 28.57], [-7.93, 4.38, 28.57], [-9.14, -1.82, 28.58], [-6.71, -1.82, 28.58], [-7.92, 0.64, 27.39], [-7.93, 3.19, 27.39], [-10.31, -1.83, 27.36], [-5.53, -1.82, 27.36], [-7.92, -1.83, 26.4], [-10.35, -3.12, 26.1], [-9.11, 3.2, 26.09], [-5.53, 4.38, 26.09], [-6.78, 3.23, 26.09], [-7.94, 2.85, 24.66], [-7.92, 0.95, 24.66], [-5.74, -1.78, 24.94], [-10.09, -1.84, 24.92], [-7.86, 4.2, 23.66], [-7.97, -0.36, 23.62], [-7.09, -1.75, 23.94], [-8.72, -1.89, 23.94], [-4.33, 1.81, 33.13], [-6.46, 0.49, 33.4], [-5.2, -0.54, 33.67], [-5.8, 4.22, 33.39], [-3.46, -0.54, 33.67], [-4.33, -0.61, 32.17], [-4.33, 4.2, 32.51], [-1.96, 1.88, 32.42], [-6.7, 1.88, 32.42], [-4.33, 0.61, 31.01], [-4.33, 3.15, 31.16], [-3.07, 1.89, 31.1], [-5.59, 1.89, 31.1], [-4.33, 5.67, 29.82], [-3.06, 0.67, 29.82], [-5.52, 3.18, 29.85], [-5.6, 0.67, 29.82], [-3.14, 3.18, 29.85], [-4.33, 3.19, 28.57], [-4.33, 0.64, 28.57], [-5.55, 1.92, 28.58], [-3.11, 1.92, 28.58], [-4.33, 4.36, 27.37], [-4.33, -0.54, 27.4], [-6.71, 1.92, 27.33], [-1.94, 1.92, 27.35], [-4.32, 1.94, 26.4], [-6.76, 0.61, 26.11], [-5.5, -0.52, 26.11], [-1.91, 0.62, 26.11], [-3.16, -0.51, 26.11], [-4.33, -0.81, 24.67], [-4.33, 4.73, 24.67], [-2.15, 1.91, 24.97], [-6.5, 1.91, 24.98], [-4.33, 0.48, 23.59], [-4.33, 3.39, 23.65], [-3.48, 1.91, 23.91], [-5.17, 1.91, 23.92]], "relaxed_positions_A": [[-8.63, 2.49, 6.65], [-6.47, 1.25, 8.33], [-8.63, 0.0, 10.29], [-8.63, 2.49, 12.21], [-6.47, 1.25, 13.9], [-8.63, 0.0, 16.45], [-8.67, 2.48, 18.0], [-6.43, 1.27, 20.09], [-8.6, 0.01, 21.57], [-4.32, 2.49, 6.65], [-2.15, 1.25, 8.33], [-4.32, 0.0, 10.29], [-4.32, 2.49, 12.21], [-2.16, 1.25, 13.9], [-4.32, 0.0, 16.45], [-4.32, 2.49, 17.95], [-2.21, 1.26, 20.12], [-4.33, -0.05, 21.51], [-6.47, -1.24, 6.65], [-4.31, 4.99, 8.33], [-6.47, 3.74, 10.29], [-6.47, -1.25, 12.21], [-4.32, 4.98, 13.9], [-6.47, 3.74, 16.45], [-6.49, -1.23, 18.0], [-4.34, 4.77, 20.47], [-6.33, 3.5, 22.2], [-10.79, -1.24, 6.65], [-8.63, -2.49, 8.33], [-10.79, -3.74, 10.29], [0.0, 2.49, 12.21], [-8.63, -2.49, 13.9], [0.0, 0.0, 16.45], [-10.75, -1.26, 18.0], [-8.54, -2.51, 20.27], [-0.02, 0.01, 21.59], [-2.16, 6.23, 6.65], [-10.78, 1.25, 8.33], [-2.16, 3.74, 10.29], [-2.16, 6.23, 12.21], [0.0, 4.98, 13.9], [-2.16, 3.74, 16.45], [-2.15, 6.25, 17.99], [-0.09, 4.95, 20.3], [-2.33, 3.51, 22.19], [-0.72, 5.62, 33.2], [-2.86, 4.3, 33.47], [-1.6, 3.27, 33.75], [-2.19, 0.56, 33.47], [-10.65, -0.47, 33.75], [-0.73, 3.21, 32.25], [-0.73, 0.54, 32.58], [-9.15, 1.96, 32.49], [-3.09, 5.69, 32.49], [-0.73, 4.43, 31.09], [-0.73, 6.96, 31.23], [-10.26, 1.96, 31.18], [-1.98, 5.7, 31.18], [-0.73, 2.0, 29.9], [-10.25, 0.74, 29.9], [-1.92, -0.48, 29.93], [-2.0, 4.48, 29.9], [-10.32, 3.25, 29.93], [-0.73, 7.0, 28.64], [-0.73, 4.45, 28.65], [-1.95, 5.73, 28.66], [-10.3, 1.99, 28.66], [-0.73, 0.69, 27.44], [-0.71, 3.28, 27.46], [-3.14, 5.74, 27.46], [-9.13, 1.98, 27.46], [-0.73, 5.72, 26.48], [-3.11, 4.48, 26.18], [-1.9, 3.3, 26.19], [-9.11, 0.7, 26.18], [-10.3, -0.48, 26.18], [-0.71, 2.93, 24.78], [-0.74, 1.02, 24.76], [-9.35, 1.96, 24.99], [-2.92, 5.76, 24.97], [-0.81, 4.28, 23.82], [-0.72, 7.2, 23.72], [-10.72, 1.95, 24.01], [-1.57, 5.78, 23.97], [-7.92, -1.85, 33.2], [-10.05, -3.18, 33.47], [-8.79, 3.27, 33.75], [-9.39, 0.56, 33.47], [-7.05, 3.27, 33.75], [-7.92, 3.21, 32.25], [-7.92, 0.54, 32.58], [-5.55, -1.78, 32.49], [-10.29, -1.78, 32.49], [-7.92, 4.43, 31.09], [-7.92, -0.52, 31.23], [-6.66, -1.78, 31.18], [-9.18, -1.78, 31.18], [-7.92, 2.0, 29.9], [-6.65, 4.48, 29.9], [-9.11, -0.48, 29.93], [-9.19, -2.99, 29.9], [-6.73, -0.48, 29.93], [-7.92, -0.47, 28.64], [-7.92, 4.45, 28.65], [-9.14, -1.75, 28.66], [-6.7, -1.74, 28.66], [-7.92, 0.69, 27.45], [-7.93, 3.28, 27.46], [-10.31, -1.75, 27.46], [-5.51, -1.74, 27.46], [-7.93, -1.76, 26.48], [-10.32, -3.04, 26.18], [-9.13, 3.25, 26.19], [-5.54, 4.48, 26.18], [-6.75, 3.3, 26.19], [-7.94, 2.93, 24.78], [-7.91, 1.02, 24.76], [-5.73, -1.71, 24.98], [-10.09, -1.77, 24.98], [-7.85, 4.29, 23.83], [-7.93, -0.28, 23.71], [-7.08, -1.69, 23.96], [-8.72, -1.79, 24.01], [-4.32, 1.88, 33.2], [-6.46, 0.56, 33.47], [-5.19, -0.46, 33.75], [-5.79, 4.29, 33.47], [-3.46, -0.47, 33.75], [-4.32, -0.53, 32.25], [-4.32, 4.28, 32.58], [-1.96, 1.96, 32.49], [-6.69, 1.96, 32.49], [-4.32, 0.69, 31.09], [-4.32, 3.22, 31.23], [-3.07, 1.96, 31.18], [-5.58, 1.96, 31.18], [-4.32, 5.74, 29.9], [-3.05, 0.74, 29.9], [-5.52, 3.25, 29.93], [-5.59, 0.74, 29.9], [-3.13, 3.25, 29.93], [-4.32, 3.26, 28.64], [-4.32, 0.72, 28.65], [-5.54, 1.99, 28.66], [-3.11, 1.99, 28.66], [-4.33, 4.43, 27.42], [-4.32, -0.44, 27.44], [-6.72, 2.0, 27.44], [-1.93, 1.99, 27.44], [-4.32, 2.05, 26.44], [-6.73, 0.7, 26.19], [-5.52, -0.46, 26.18], [-1.92, 0.7, 26.19], [-3.13, -0.46, 26.17], [-4.33, -0.72, 24.76], [-4.32, 4.8, 24.76], [-2.16, 1.98, 25.05], [-6.49, 1.99, 25.05], [-4.33, 0.55, 23.63], [-4.33, 3.43, 23.83], [-3.45, 1.99, 23.91], [-5.2, 1.99, 23.91]], "largest_force_eV_per_A": 0.06}, "run_times": ["structure search with the learned potential PET-MAD and D3 (162 atoms): 294 s on 16 vCPUs (Intel Xeon).", "r²SCAN+rVV10 relaxation of a slab in our DFT code, 8 runs (45 to 162 atoms): 23 to 850 s each on 16 vCPUs (AMD EPYC, Intel Xeon).", "r²SCAN+rVV10 single point of a slab in our DFT code, 7 runs (45 to 162 atoms): 37 to 434 s each on 16 vCPUs (AMD EPYC)."]}